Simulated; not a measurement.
{"material": "amorphous SiO₂/largely crystalline HfO₂ with an oxide layer of 75% Li and 25% Dy", "family": "dipole layers between amorphous silica and largely crystalline hafnia", "design": {"dopant": "Li", "codopant": "Dy", "share": 25}, "added_cations_1e14_per_cm2": {"Dy": 1.81, "Li": 5.44}, "method": "Learned potentials made this structure. NEP89 quenched the two films, and PET-MAD relaxed them, and then, with every mass set to 25 u, melted the middle of the stack at 5000 K, held it at 3200 K for 4.5 ps, cooled it to 1400 K in 9 ps and then to 100 K, and relaxed it. r²SCAN in our DFT code at 500 eV (PAW, Γ point, dipole correction) then relaxed it for up to 12 steps, towards 0.12 eV/Å. Atoms tagged 0 stayed where the potentials put them, and those tagged 2 moved as one body. The undoped stacks' and crystalline oxides' values were calculated beforehand in our DFT code, with the same PAW files. A threshold shift is the vacuum step of a blank, which is the same stack with a layer of HfO₂, less this stack's. The learned potential is poor for open 4f shells, so it melted Y in place of Dy, and only the DFT relaxation tells the two apart. There Dy is trivalent, with its 4f electrons held in the core, so their levels are left out of the gap.", "check_against_measurements": "This method missed its check: for six elements, differences between mean shifts were 0.32 V off, where 0.25 was allowed and predicting no change gives 0.44. That supports a large change's direction, and not its size. The other quantities are unchecked. Measured with Dy alone, in other stacks: about −0.25 V from a 1 nm cap, of which an unknown share reached the interface (Van Elshocht et al., Journal of Vacuum Science and Technology B 27, 209, 2009). No measured shift was compared for Li.", "limits": "There is no silicon channel, gate metal or fixed charge, and the layer was put at the interface by hand. The potentials have no explicit long-range electrostatics. PET-MAD's energies favour large dipoles more than r²SCAN's do, so it probably exaggerates differences between layers. The slab's free faces can set its gap. The melt's height is fixed by an assumed volume for each oxide, which the added thickness mostly repeats.", "note": "This is one small glass. Its step scatters from glass to glass by 0.6 to 1.2 V, depending on the layer, so only the mean of many is a prediction. A state's shares are as our DFT code divides it among the atoms, and another division would give other shares.", "caution": "Some of these results are doubtful; see the notes after them.", "zero_of_the_shifts": "The blank only adds HfO₂ to HfO₂, which should shift nothing, yet its vacuum step lies 0.26 ± 0.05 V from that of the stack with no layer, for an unknown cause. So the zero of these shifts is unsure by about that much, and those from the blank were mostly more negative than the measured ones.", "threshold_shift_of_all_cells_V": {"mean": -0.707, "standard_error": 0.075, "cells": 128, "mean_from_the_stack_with_no_layer": -0.443}, "r2SCAN": {"vacuum_step_hafnia_less_silica_eV": -0.086, "slab_gap_eV": 4.551, "highest_filled_state_shares": {"O": 0.95, "Si": 0.0, "Hf": 0.04, "Li": 0.0, "Dy": 0.0}, "lowest_empty_state_shares": {"O": 0.41, "Si": 0.0, "Hf": 0.59, "Li": 0.0, "Dy": 0.0}, "threshold_shift_V": -1.69, "largest_force_left_eV_per_angstrom": 0.102, "dopants": {"Dy": {"effective_coordination_number": 5.25, "oxygen_bond_angstrom": 2.283, "share_of_its_oxygens_on_Si": 0.3, "share_of_its_oxygens_on_Hf": 0.8}, "Li": {"effective_coordination_number": 3.25, "oxygen_bond_angstrom": 1.985, "share_of_its_oxygens_on_Si": 0.6, "share_of_its_oxygens_on_Hf": 0.65}}, "Si_O_Si_bridges": 41, "oxygens_on_one_Si": 14, "O_O_bonds": 0}, "structure_from_the_learned_potentials": {"cell_angstrom": [10.5, 10.5, 28.0], "elements": "O O Si O Si Si Si O O O O Si O O O O O O O Si O Si O Si O Si Si O O Si O Si O O O O O Si O O Si O Si Si O O Si O O O O Si Si O O O Si O Si O O O O O O O O Si O Si Si O O O O O Hf O O Hf Hf Hf O O Hf O O O O O Hf O O Hf Hf Hf Hf O O O O O Hf O Hf O O O Hf O O O O O O O Hf Hf Hf Hf Hf O Hf Hf O O O O O O Hf O O Hf O O O Hf O O Hf O O O O Li Li O Dy O Li O Li Li Dy O O Li", "tags": "10101110010010010110101010010010010000111011101000000100111001110110001011212111111121122221121212111121122121122222111111212111111121111221111111111111111111", "positions_angstrom": [[3.828, 1.328, 9.922], [4.858, 1.587, 7.615], [5.197, 7.089, 9.455], [4.294, 5.002, 6.694], [9.35, 4.96, 12.036], [3.909, 3.182, 13.02], [0.985, 2.767, 12.266], [9.667, 4.363, 6.098], [8.791, 8.791, 8.241], [4.96, 2.098, 12.424], [9.619, 6.216, 7.761], [8.195, 3.984, 6.719], [4.697, 6.33, 10.781], [8.882, 0.385, 5.147], [7.023, 5.058, 6.363], [6.32, 3.301, 9.974], [2.601, 3.229, 5.882], [0.469, 1.569, 11.318], [8.544, 2.433, 10.755], [2.325, 1.642, 5.983], [9.604, 3.286, 15.593], [7.65, 1.052, 5.993], [0.843, 4.97, 14.658], [9.894, 7.629, 8.498], [8.042, 8.575, 11.464], [5.708, 5.776, 6.95], [1.197, 8.036, 6.222], [0.253, 4.157, 11.846], [0.794, 8.129, 7.819], [0.125, 5.529, 6.668], [6.096, 8.352, 9.78], [8.999, 10.402, 8.247], [2.305, 1.253, 7.586], [3.778, 2.991, 14.602], [0.942, 1.291, 5.24], [7.701, 0.554, 7.545], [5.988, 5.991, 8.538], [3.509, 1.893, 8.493], [0.093, 8.924, 12.222], [4.006, 9.401, 15.742], [3.655, 6.268, 12.093], [0.524, 9.231, 5.369], [6.604, 9.252, 11.086], [0.649, 3.453, 15.107], [8.568, 4.207, 13.227], [8.339, 3.732, 8.316], [8.465, 4.241, 14.858], [3.242, 3.494, 8.502], [4.696, 9.592, 7.059], [5.389, 7.23, 6.289], [7.774, 2.646, 5.94], [4.857, 0.524, 6.358], [4.173, 8.086, 6.966], [9.542, 6.536, 12.42], [3.883, 7.493, 8.46], [3.593, 0.827, 5.374], [7.866, 3.641, 9.883], [6.418, 0.305, 10.642], [9.521, 7.924, 11.552], [1.544, 5.079, 7.328], [6.196, 0.616, 5.459], [8.445, 4.956, 10.671], [4.124, 4.761, 12.548], [10.108, 7.498, 10.074], [0.556, 6.672, 5.601], [9.296, 0.232, 9.798], [2.242, 6.761, 11.475], [10.387, 0.167, 5.727], [2.803, 8.039, 6.106], [2.924, 4.26, 7.097], [9.4, 1.107, 11.2], [10.269, 0.291, 7.337], [4.981, 2.775, 19.536], [8.385, 0.983, 20.092], [6.022, 4.553, 21.03], [8.907, 0.602, 12.635], [1.748, 6.3, 22.006], [7.417, 6.348, 18.359], [1.227, 10.401, 16.123], [2.068, 8.643, 12.534], [8.849, 0.89, 18.049], [5.422, 9.58, 17.252], [7.076, 3.518, 15.18], [8.43, 8.078, 19.971], [9.433, 1.051, 21.784], [2.957, 10.409, 13.267], [2.879, 1.067, 18.149], [6.021, 1.053, 21.037], [8.219, 2.801, 22.131], [3.077, 8.051, 21.968], [6.91, 6.306, 20.411], [5.481, 9.224, 12.238], [2.57, 2.863, 12.12], [1.748, 9.797, 22.01], [3.693, 8.104, 19.894], [6.911, 2.802, 20.412], [0.019, 6.757, 15.474], [8.217, 6.295, 22.127], [4.314, 7.906, 17.796], [2.561, 6.271, 20.155], [0.257, 1.428, 18.455], [10.08, 6.754, 17.549], [9.435, 4.552, 21.771], [8.451, 0.803, 16.129], [6.298, 2.703, 16.762], [3.073, 1.049, 21.957], [10.496, 2.793, 21.068], [9.859, 9.581, 18.117], [6.911, 9.803, 20.415], [8.344, 4.52, 20.093], [4.991, 6.238, 19.448], [8.216, 9.797, 22.137], [10.495, 6.299, 21.071], [10.495, 9.797, 21.079], [6.02, 8.053, 21.038], [0.708, 4.546, 22.844], [4.037, 4.517, 20.122], [3.97, 1.074, 20.116], [8.506, 8.088, 17.663], [1.426, 6.147, 18.363], [5.596, 6.338, 17.367], [8.719, 5.729, 15.394], [9.433, 8.051, 21.78], [4.231, 0.226, 11.636], [3.075, 4.553, 21.956], [1.902, 8.183, 18.657], [5.218, 1.037, 16.557], [2.558, 9.931, 20.16], [7.507, 2.528, 18.32], [6.64, 8.082, 16.65], [3.276, 7.587, 15.354], [4.944, 9.856, 19.332], [0.708, 1.051, 22.853], [1.633, 2.938, 18.27], [0.749, 2.355, 13.855], [5.396, 4.313, 17.289], [1.908, 6.55, 16.48], [1.747, 2.798, 22.004], [0.706, 8.046, 22.851], [7.287, 9.897, 18.325], [1.326, 10.101, 18.108], [2.926, 4.608, 18.279], [0.352, 4.418, 18.51], [2.548, 2.782, 20.151], [9.332, 8.436, 15.655], [6.764, 1.95, 11.744], [6.028, 1.495, 9.284], [4.566, 6.159, 15.65], [9.75, 10.385, 14.722], [2.965, 9.328, 10.873], [9.041, 5.004, 18.41], [1.68, 2.871, 16.227], [2.336, 7.908, 9.755], [4.888, 4.237, 10.506], [3.101, 0.933, 15.404], [3.741, 7.349, 13.315], [1.413, 7.938, 14.411], [3.76, 4.428, 15.99]]}, "structure_after_r2SCAN": {"cell_angstrom": [10.5, 10.5, 28.0], "elements": "O O Si O Si Si Si O O O O Si O O O O O O O Si O Si O Si O Si Si O O Si O Si O O O O O Si O O Si O Si Si O O Si O O O O Si Si O O O Si O Si O O O O O O O O Si O Si Si O O O O O Hf O O Hf Hf Hf O O Hf O O O O O Hf O O Hf Hf Hf Hf O O O O O Hf O Hf O O O Hf O O O O O O O Hf Hf Hf Hf Hf O Hf Hf O O O O O O Hf O O Hf O O O Hf O O Hf O O O O Li Li O Dy O Li O Li Li Dy O O Li", "tags": "10101110010010010110101010010010010000111011101000000100111001110110001011212111111121122221121212111121122121122222111111212111111121111221111111111111111111", "positions_angstrom": [[3.806, 1.329, 9.915], [4.858, 1.587, 7.615], [5.187, 7.086, 9.452], [4.294, 5.002, 6.694], [9.269, 4.991, 11.929], [3.795, 3.201, 12.97], [0.884, 2.814, 12.112], [9.667, 4.363, 6.098], [8.791, 8.791, 8.241], [4.868, 2.138, 12.375], [9.619, 6.216, 7.761], [8.195, 3.984, 6.719], [4.662, 6.34, 10.774], [8.882, 0.385, 5.147], [7.023, 5.058, 6.363], [6.23, 3.373, 9.912], [2.601, 3.229, 5.882], [0.38, 1.618, 11.163], [8.452, 2.478, 10.676], [2.325, 1.642, 5.983], [9.295, 3.207, 15.384], [7.65, 1.052, 5.993], [0.482, 4.921, 14.406], [9.894, 7.629, 8.498], [7.956, 8.569, 11.461], [5.708, 5.776, 6.95], [1.197, 8.036, 6.222], [0.172, 4.21, 11.673], [0.794, 8.129, 7.819], [0.125, 5.529, 6.668], [6.063, 8.367, 9.761], [8.999, 10.402, 8.247], [2.305, 1.253, 7.586], [3.616, 2.96, 14.54], [0.942, 1.291, 5.24], [7.701, 0.554, 7.545], [5.988, 5.991, 8.538], [3.509, 1.893, 8.493], [-0.026, 8.988, 12.165], [3.599, 9.374, 15.533], [3.558, 6.3, 12.039], [0.524, 9.231, 5.369], [6.539, 9.279, 11.068], [0.333, 3.415, 14.896], [8.428, 4.155, 13.017], [8.339, 3.732, 8.316], [8.18, 4.179, 14.627], [3.242, 3.494, 8.502], [4.696, 9.592, 7.059], [5.389, 7.23, 6.289], [7.774, 2.646, 5.94], [4.857, 0.524, 6.358], [4.173, 8.086, 6.966], [9.453, 6.552, 12.413], [3.883, 7.493, 8.46], [3.593, 0.827, 5.374], [7.777, 3.7, 9.842], [6.387, 0.327, 10.625], [9.436, 7.942, 11.527], [1.544, 5.079, 7.328], [6.196, 0.616, 5.459], [8.359, 5.043, 10.575], [4.004, 4.789, 12.512], [10.06, 7.487, 10.077], [0.556, 6.672, 5.601], [9.238, 0.225, 9.786], [2.169, 6.775, 11.356], [10.387, 0.167, 5.727], [2.803, 8.039, 6.106], [2.924, 4.26, 7.097], [9.311, 1.167, 11.116], [10.269, 0.291, 7.337], [4.591, 2.693, 19.258], [7.99, 0.908, 19.792], [5.637, 4.474, 20.722], [8.752, 0.674, 12.521], [1.363, 6.221, 21.698], [7.065, 6.265, 18.074], [0.845, 10.37, 15.868], [1.964, 8.68, 12.456], [8.446, 0.818, 17.757], [5.052, 9.495, 16.965], [6.761, 3.476, 14.842], [8.05, 8.014, 19.669], [9.048, 0.972, 21.476], [2.782, 10.467, 13.144], [2.492, 0.994, 17.838], [5.636, 0.974, 20.729], [7.834, 2.722, 21.823], [2.692, 7.972, 21.66], [6.525, 6.226, 20.103], [5.409, 9.248, 12.215], [2.473, 2.903, 12.033], [1.363, 9.718, 21.702], [3.302, 8.024, 19.599], [6.526, 2.723, 20.104], [-0.31, 6.705, 15.205], [7.832, 6.216, 21.819], [3.899, 7.778, 17.439], [2.19, 6.197, 19.865], [-0.145, 1.349, 18.197], [9.704, 6.695, 17.281], [9.05, 4.472, 21.464], [8.042, 0.765, 15.842], [5.954, 2.62, 16.398], [2.688, 0.97, 21.65], [10.111, 2.714, 20.76], [9.469, 9.511, 17.806], [6.526, 9.724, 20.107], [7.961, 4.433, 19.787], [4.614, 6.169, 19.145], [7.831, 9.718, 21.829], [10.11, 6.22, 20.763], [10.11, 9.718, 20.772], [5.635, 7.974, 20.73], [0.323, 4.467, 22.536], [3.66, 4.439, 19.824], [3.593, 0.996, 19.816], [8.131, 8.008, 17.349], [1.011, 6.06, 18.122], [5.25, 6.225, 17.087], [8.382, 5.661, 15.184], [9.048, 7.972, 21.472], [4.146, 0.23, 11.614], [2.69, 4.474, 21.648], [1.514, 8.11, 18.365], [4.883, 0.948, 16.321], [2.169, 9.857, 19.857], [7.103, 2.44, 18.005], [6.258, 7.989, 16.352], [2.949, 7.496, 15.285], [4.549, 9.751, 19.024], [0.322, 0.972, 22.545], [1.213, 2.864, 18.04], [0.549, 2.352, 13.655], [5.096, 4.203, 17.063], [1.52, 6.402, 16.255], [1.362, 2.719, 21.696], [0.321, 7.966, 22.544], [6.908, 9.818, 18.03], [0.927, 10.033, 17.847], [2.537, 4.522, 18.004], [-0.063, 4.338, 18.252], [2.175, 2.692, 19.862], [8.983, 8.362, 15.368], [6.728, 1.944, 11.813], [5.998, 1.539, 9.311], [4.18, 5.998, 15.424], [9.443, 10.332, 14.513], [2.91, 9.336, 10.804], [8.626, 4.93, 18.084], [1.369, 2.857, 16.012], [2.323, 7.91, 9.7], [4.82, 4.259, 10.566], [2.77, 0.932, 15.29], [3.586, 7.402, 13.242], [1.182, 7.873, 14.239], [3.326, 4.332, 15.945]]}, "notes_on_the_results": {"known_limit": "Where our DFT code holds a lanthanide's 4f shell in the core, it uses pslibrary's PAW files with an added f projector. That projector was set by agreement with VASP, so a repeat in VASP isn't wholly independent. "}, "run_times": ["melt and quench of 2 cells with the learned potential PET-MAD, 64 runs (158 atoms): 2,567 to 4,824 s each on 4 vCPUs (AMD EPYC, Intel Xeon).", "r²SCAN relaxation in our DFT code, 128 runs (158 atoms): 110 to 700 s each on 16 vCPUs (AMD EPYC, Intel Xeon).", "HSE06 single point in our DFT code, 4 runs (158 atoms): 462 to 659 s each on 16 vCPUs (AMD EPYC)."]}